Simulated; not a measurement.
{"formula": "C6H11N3", "space_group": "C2/c", "property": "point defect", "of": {"defect": "H vacancy", "site": ["H", "8f", 0.2481, 0.4186, 0.2321]}, "method": {"name": "r²SCAN+rVV10 supercell at one k-point, searched from several starting structures in PBEsol, corrected for its size, and set against HSE06's band edges", "program": "VASP 6.6.1, with our DFT code for the band edges and the permittivity, and pydefect 0.10.1 for the correction"}, "notes": ["The remaining notes are on the crystal's structure and ground state.", "In a crystal of molecules, the gap in r²SCAN+rVV10 was typically 35 to 45% narrower than by G₀W₀ in our tests."], "caution": "Some of these results are doubtful; see the notes after them.", "values": {"host_band_gap_eV": 5.37, "stable_charges": [1, 0, -1], "transition_levels": [{"charges": "+1/0", "above_valence_band_eV": 2.08, "below_conduction_band_eV": 3.29}, {"charges": "0/-1", "above_valence_band_eV": 4.23, "below_conduction_band_eV": 1.14}], "formation_energy_with_fermi_level_at_valence_band_top_eV": {"+1": -0.74, "0": 1.34, "-1": 5.57}, "formation_energy_with_fermi_level_in_mid_gap_eV": 1.34, "growth_for_these_energies": {"chemical_potentials_from_elements_at_0_K_eV": {"H": -0.32}, "in_equilibrium_with": ["the phases into which the crystal would decompose, in its place", "elemental C", "solid CH₄ from the Materials Project", "solid NH₃ from the Materials Project"]}, "unpaired_electrons": {"+1": 0, "0": 1, "-1": 0}, "capture_of_a_carrier": {"charge_before": 1, "captures": "electron", "zero_phonon_line_eV": 3.29, "relaxation_energy_eV": 0.94, "mean_phonon_energy_meV": 135, "huang_rhys_factor": null, "classical_barrier_to_nonradiative_capture_eV": 1.48, "emission_peak_if_radiative_eV": 2.36, "emission_width_at_300_K_eV": 0.84}}, "structure": {"cell": {"a": 18.629, "b": 7.373, "c": 9.602, "beta": 101.21}, "sites": [["C", "8f", 0.049, 0.2235, 0.0972], ["C", "8f", 0.0766, 0.3555, -0.0039], ["C", "8f", 0.1001, 0.0807, 0.6864], ["C", "8f", 0.1586, 0.1373, 0.0509], ["C", "8f", 0.1558, 0.2173, 0.6544], ["C", "8f", 0.2286, 0.1232, 0.6586], ["H", "8f", 0.0089, 0.1883, 0.4318], ["H", "8f", 0.0447, 0.3409, 0.8872], ["H", "8f", 0.0459, 0.1421, 0.6764], ["H", "8f", 0.0605, 0.2759, 0.207], ["H", "8f", 0.072, 0.4965, 0.0274], ["H", "8f", 0.1162, 0.0299, 0.7958], ["H", "8f", 0.137, 0.2745, 0.5484], ["H", "8f", 0.1619, 0.3268, 0.7321], ["H", "8f", 0.2321, 0.2841, 0.3751], ["H", "8f", 0.2481, 0.4186, 0.2321], ["H", "8f", 0.2653, 0.0922, 0.0396], ["N", "8f", 0.0951, 0.067, 0.0851], ["N", "8f", 0.1529, 0.3031, 0.002], ["N", "8f", 0.2185, 0.0318, 0.0621]], "relaxed_in": "r²SCAN+rVV10", "starting_structure": "a measured one from the Crystallography Open Database"}, "ground_state": {"method": "r²SCAN+rVV10", "program": "our DFT code", "energy_above_hull_meV_per_atom": 141, "magnetic_order": "none"}, "notes_on_the_results": {"notes": ["Charges from +3 to −1 were calculated, in a supercell of 160 atoms whose images lie 10.0 Å apart. There, at one mean-value k-point, away from Γ, VASP relaxed ten defect structures with PBEsol, and then, with r²SCAN+rVV10, the best at each charge that the defect held. A relaxation stops, often at its first step in the second functional, once it is predicted to gain under 4 meV more in the first or 8 meV in the second, and that gain is counted. One that runs out of steps may have up to 50 meV left. The size correction (after Kumagai and Oba) uses a static permittivity of 2.9 to 3.5 by axis. Of two sites it is on the one that is lowest at a charge of +1, by 0.75 eV in PBEsol. Its other charges were started only there, and on another site its levels may differ. Of the eleven sites that H has, only three were calculated.", "Aligned by the mean electrostatic potential, HSE06's valence-band top lies 0.54 eV below r²SCAN+rVV10's, and its conduction-band bottom 0.44 eV above r²SCAN+rVV10's, whose gap is 4.39 eV with the supercell's settings. Unless it is said below, a deep level stays put while those edges move, so its depth changes by that edge's shift.", "At a charge of +1, its nearest C (at first 1.10 Å away) moves about 0.15 Å outwards, and one H and one N have formed a bond of 1.03 Å. At a charge of 0, with one unpaired electron and 63% of the atoms' spin on one C, its nearest C (at first 1.10 Å away) moves about 0.2 Å outwards. At a charge of −1, its nearest C (at first 1.10 Å away) moves by under 0.05 Å on average.", "By these energies the crystal can't form from H₂ and N₂ at 1000 K and 1 bar (−0.71 eV for H and −1.03 eV for N), so, of the growths that its competing phases allow, the one that needs the least of those gases is taken, whether or not it is the best. These energies put the crystal 141 meV per atom above its competing phases of other formulas, so it is taken as level with them, which narrows the chemical potentials' range or fixes them.", "At a charge of +1 the defect can capture an electron from the conduction-band bottom, which frees 3.29 eV. The atoms then move, by 3.8 amu^½ Å in mass-weighted distance, and give 0.94 eV to phonons, so the emission peaks at 2.36 eV. Of that relaxation, 0.13 eV is the correction for the cell's size, mostly for the ions' polarisation beyond it. The motion and its forces are only those within the cell. By the forces that set off that motion, the phonons' mean energy is 135 meV, and so the Huang–Rhys factor is 7.0. That makes the band 0.84 eV wide at half its height in the cold, and 0.84 eV at 300 K. The two states' parabolas cross 1.5 eV up, which is the classical barrier to capture without light. Any error in HSE06's gap passes into these energies. Stiff modes rule the phonons' mean energy, and far softer ones the atoms' motion, so that Huang–Rhys factor can't be trusted. The electron is taken from its band's edge, though by this method it first traps itself in this crystal, by 0.58 eV, which would lower the zero-phonon line by as much. In our tests in GaN, this method's emission peaks were 0.15 to 0.9 eV too low.", "It didn't settle on every site, so a lower one may have been missed.", "With the Fermi level less than 0.74 eV above the valence-band top its energy is below zero, so it would form until it had pushed the Fermi level back. No growth is in equilibrium with so unstable a crystal. Its own atoms' chemical potentials are on average 0.14 eV higher than those that are used, and one element's may be many times that, which would shift the formation energies, but not the levels.", "HSE06 often makes so wide a gap too narrow, by a few tenths of an eV or, in the widest, by over 2 eV, so levels may lie further from one edge or both than is given, and one just inside the true gap may be missed. The edges' error also passes into the formation energies of charged states, and of those with a shallow or localised carrier.", "The remaining notes are on the crystal's structure and ground state.", "Its volume ends 6% smaller than in the measured structure from which it began. The calculation leaves out thermal and zero-point expansion."], "on_the_method": {"known_error": "This sort of defect wasn't checked systematically, but donors' levels deeper than 0.1 eV were 0.4 eV from measured ones on average, and anion vacancies' 0.6 eV; formation energies were 0.5 eV off for Schottky and Frenkel pairs, nearly all in halides, and a like calculation of neutral oxygen vacancies was 0.8 eV off."}}, "run_times": {"this_property": ["Our DFT code, r²SCAN single point, 2 runs (80 atoms): 8 s (15 k-points) and 40 s (72 k-points) on 16 vCPUs (Intel Xeon).", "Our DFT code, r²SCAN single point with band energies, 3 runs (80 atoms): from 11 s (15 k-points, bands at 16 k-points) to 25 s (15 k-points, bands at 51 k-points) on 16 vCPUs, summing to 54 s.", "Our DFT code, HSE06 single point with band energies (80 atoms, 9 k-points, bands at 2 k-points): 4.7 min on 16 vCPUs (Intel Xeon).", "Our DFT code, r²SCAN DFPT Γ-point phonons, permittivity and Born charges with their ground state (80 atoms, 15 k-points, further k-points of its own for the field's response): 3.6 min on 16 vCPUs (Intel Xeon).", "pydefect, finite-size charge corrections, 9 runs: 2 to 3 s each on 4 vCPUs (Intel Xeon), summing to 21 s.", "Its runs, timed or not, include those on the perfect crystal, and any on an element, but not those behind its hull of competing phases."]}}